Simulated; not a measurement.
{"material": "amorphous SiO₂/largely crystalline HfO₂ with an oxide layer of 75% Ga and 25% Al", "family": "dipole layers between amorphous silica and largely crystalline hafnia", "design": {"dopant": "Al", "codopant": "Ga", "share": 75}, "added_cations_1e14_per_cm2": {"Al": 1.81, "Ga": 5.44}, "method": "Learned potentials made this structure. NEP89 quenched the two films, and PET-MAD relaxed them, and then, with every mass set to 25 u, melted the middle of the stack at 5000 K, held it at 3200 K for 4.5 ps, cooled it to 1400 K in 9 ps and then to 100 K, and relaxed it. r²SCAN at 500 eV (PAW, Γ point, dipole correction) then relaxed it for up to 12 steps, towards 0.12 eV/Å. Atoms tagged 0 stayed where the potentials put them, and those tagged 2 moved as one body. The undoped stacks' and crystalline oxides' values were calculated beforehand in the DFT code, with the same PAW files. A threshold shift is the vacuum step of a blank, which is the same stack with a layer of HfO₂, less this stack's.", "check_against_measurements": "This method missed its check: for six elements, differences between mean shifts were 0.32 V off, where 0.25 was allowed and predicting no change gives 0.44. That supports a large change's direction, and not its size. The other quantities are unchecked. Measured with Al alone, in other stacks: +40 mV for each 10¹⁴/cm² (Suarez-Segovia et al., IEEE Electron Device Letters), and +0.12 V for 0.56 nm of its oxide (Zheng et al., IEEE Transactions on Electron Devices, 2022). No measured shift was compared for Ga.", "limits": "There is no silicon channel, gate metal or fixed charge, and the layer was put at the interface by hand. The potentials have no explicit long-range electrostatics. PET-MAD's energies favour large dipoles more than r²SCAN's do, so it probably exaggerates differences between layers. The slab's free faces can set its gap. The melt's height is fixed by an assumed volume for each oxide, which the added thickness mostly repeats.", "note": "This is one small glass. Its step scatters from glass to glass by 0.6 to 1.2 V, depending on the layer, so only the mean of many is a prediction. A state's shares are as the DFT code divides it among the atoms, and another division would give other shares.", "zero_of_the_shifts": "The blank only adds HfO₂ to HfO₂, which should shift nothing, yet its vacuum step lies 0.26 ± 0.05 V from that of the stack with no layer, for an unknown cause. So the zero of these shifts is unsure by about that much, and those from the blank were mostly more negative than the measured ones.", "threshold_shift_of_all_cells_V": {"mean": 0.098, "standard_error": 0.073, "cells": 128, "mean_from_the_stack_with_no_layer": 0.363}, "r2SCAN": {"vacuum_step_hafnia_less_silica_eV": -1.981, "slab_gap_eV": 4.045, "highest_filled_state_shares": {"O": 0.96, "Si": 0.01, "Hf": 0.01, "Al": 0.01, "Ga": 0.01}, "lowest_empty_state_shares": {"O": 0.46, "Si": 0.01, "Hf": 0.44, "Al": 0.01, "Ga": 0.08}, "threshold_shift_V": 0.457, "largest_force_left_eV_per_angstrom": 0.095, "dopants": {"Al": {"effective_coordination_number": 4.36, "oxygen_bond_angstrom": 1.819, "share_of_its_oxygens_on_Si": 0.22, "share_of_its_oxygens_on_Hf": 0.78}, "Ga": {"effective_coordination_number": 3.81, "oxygen_bond_angstrom": 1.85, "share_of_its_oxygens_on_Si": 0.35, "share_of_its_oxygens_on_Hf": 0.65}}, "Si_O_Si_bridges": 43, "oxygens_on_one_Si": 10, "O_O_bonds": 0}, "structure_from_the_learned_potentials": {"cell_angstrom": [10.5, 10.5, 29.0], "elements": "O Si Si O O O Si O O O O Si O Si Si O Si Si O O O Si Si O O O O O O O O O Si O O O Si Si O O O Si O O O O Si O Si O Si O O O O Si O O Si Si O O Si Si O O Si O Si O O O Hf O O Hf O O Hf O O O Hf Hf Hf O O Hf O O Hf O O Hf O O O Hf O O O O O O Hf Hf O O O O O O O O O O O Hf Hf O O O O O O Hf Hf O O Hf O O Hf Hf Hf O O O O Hf O Hf Hf Hf O O O O Al O Ga Ga O O O Ga O Ga O Ga Ga Al O O", "tags": "11011110011110101111101110110111100101000000001100000110011111001001000012212211222112212211122211111112211121121222122111212212221122222111122111111111111111111111", "positions_angstrom": [[1.622, 2.442, 9.572], [1.663, 7.968, 9.58], [0.545, 3.571, 9.037], [9.685, 2.786, 12.438], [0.068, 4.306, 10.441], [3.203, 7.847, 15.217], [2.637, 2.356, 10.861], [4.433, 6.752, 5.45], [5.133, 9.379, 5.946], [9.274, 9.024, 10.801], [4.893, 5.584, 9.656], [9.501, 7.435, 10.938], [2.022, 9.471, 17.331], [8.955, 9.348, 7.086], [2.692, 8.793, 13.986], [5.259, 4.156, 5.506], [9.256, 1.259, 12.159], [7.363, 0.368, 14.093], [7.727, 1.041, 12.666], [5.92, 1.489, 10.49], [5.66, 3.147, 12.655], [8.358, 6.497, 8.34], [3.444, 9.809, 11.3], [4.008, 3.171, 10.617], [0.435, 4.763, 13.343], [4.256, 7.725, 7.887], [8.574, 6.573, 9.929], [9.369, 6.893, 12.428], [6.817, 6.023, 8.264], [1.776, 3.06, 12.061], [5.518, 3.979, 15.675], [8.635, 0.658, 15.073], [5.819, 0.119, 9.673], [9.848, 2.943, 8.063], [9.446, 10.3, 8.3], [3.701, 9.081, 12.718], [4.066, 5.213, 5.884], [0.345, 3.81, 11.977], [5.896, 3.523, 7.916], [5.955, 1.586, 5.991], [10.474, 4.151, 5.773], [6.244, 3.152, 6.37], [1.408, 8.662, 8.124], [2.59, 8.597, 5.883], [10.284, 9.016, 6.161], [8.441, 7.936, 7.66], [5.572, 2.954, 11.08], [9.333, 1.048, 10.571], [6.064, 0.06, 6.604], [7.864, 3.404, 6.184], [1.165, 8.214, 6.59], [2.559, 4.74, 5.436], [1.379, 4.453, 7.94], [7.276, 9.969, 9.672], [3.01, 0.873, 11.365], [1.242, 4.994, 6.388], [0.971, 6.608, 6.419], [2.572, 6.642, 9.504], [10.178, 0.332, 14.682], [8.848, 10.207, 9.804], [4.79, 9.646, 10.429], [6.634, 3.95, 10.31], [9.262, 3.897, 6.848], [3.867, 6.323, 8.677], [2.233, 9.12, 10.509], [5.434, 0.229, 8.104], [4.122, 8.143, 6.289], [10.202, 0.269, 13.051], [6.134, 4.733, 8.978], [9.126, 5.378, 7.49], [7.634, 10.082, 6.447], [3.843, 5.244, 7.483], [3.68, 3.574, 16.669], [5.54, 7.71, 21.747], [5.539, 10.433, 21.554], [8.81, 5.116, 15.874], [9.04, 7.709, 21.746], [7.292, 5.223, 23.508], [0.078, 8.068, 16.919], [7.32, 3.94, 19.885], [9.042, 10.432, 21.554], [0.289, 2.782, 23.558], [9.04, 3.93, 23.135], [9.059, 5.087, 19.431], [7.099, 2.64, 18.373], [3.789, 5.224, 23.508], [9.038, 2.458, 21.746], [3.51, 7.824, 17.141], [3.789, 8.032, 23.56], [7.289, 2.782, 23.564], [9.002, 0.134, 19.425], [0.354, 0.774, 19.94], [10.398, 3.834, 16.267], [9.041, 9.179, 23.137], [0.29, 8.031, 23.56], [0.29, 10.474, 23.511], [7.213, 9.319, 19.387], [1.879, 5.446, 19.275], [5.299, 3.729, 18.282], [8.036, 4.259, 17.516], [7.41, 6.478, 19.936], [1.702, 6.957, 17.796], [3.998, 9.137, 18.872], [0.289, 5.224, 23.508], [2.04, 3.929, 23.135], [7.758, 7.778, 18.29], [3.792, 6.104, 19.816], [6.958, 9.337, 13.944], [7.29, 10.472, 23.511], [3.758, 1.084, 19.843], [3.644, 1.425, 16.406], [9.041, 5.183, 21.551], [2.435, 3.97, 18.128], [2.041, 10.432, 21.554], [5.54, 5.184, 21.552], [5.54, 2.458, 21.748], [7.227, 1.249, 19.943], [5.54, 3.93, 23.135], [7.289, 6.594, 22.035], [5.338, 9.061, 16.342], [5.971, 0.962, 17.76], [0.184, 6.325, 19.99], [2.04, 2.458, 21.746], [9.254, 6.441, 17.79], [3.79, 2.782, 23.561], [3.789, 1.343, 22.036], [5.672, 5.292, 19.454], [7.29, 8.031, 23.562], [2.039, 5.183, 21.552], [2.04, 9.179, 23.136], [0.117, 3.892, 19.154], [2.553, 10.248, 14.646], [0.289, 6.594, 22.034], [5.541, 9.18, 23.137], [0.288, 1.343, 22.035], [2.039, 7.71, 21.744], [3.79, 10.473, 23.512], [8.06, 3.899, 14.58], [1.427, 1.35, 17.692], [2.15, 0.093, 19.181], [0.14, 9.569, 15.561], [7.289, 1.344, 22.037], [3.789, 6.594, 22.034], [5.451, 10.386, 19.428], [4.008, 5.822, 16.743], [2.63, 3.748, 15.077], [6.937, 6.406, 15.345], [0.445, 7.239, 10.289], [2.037, 0.511, 16.134], [1.441, 8.002, 13.334], [0.132, 2.672, 17.774], [6.83, 8.268, 15.373], [8.23, 8.528, 16.529], [9.745, 8.983, 18.554], [9.003, 1.692, 18.082], [5.158, 0.422, 16.158], [10.174, 6.644, 15.369], [6.42, 3.219, 14.25], [6.106, 6.589, 17.842], [0.224, 6.738, 13.606], [0.929, 3.445, 14.78], [5.693, 5.636, 16.312], [0.701, 1.548, 15.14], [6.161, 1.27, 14.787]]}, "structure_after_r2SCAN": {"cell_angstrom": [10.5, 10.5, 29.0], "elements": "O Si Si O O O Si O O O O Si O Si Si O Si Si O O O Si Si O O O O O O O O O Si O O O Si Si O O O Si O O O O Si O Si O Si O O O O Si O O Si Si O O Si Si O O Si O Si O O O Hf O O Hf O O Hf O O O Hf Hf Hf O O Hf O O Hf O O Hf O O O Hf O O O O O O Hf Hf O O O O O O O O O O O Hf Hf O O O O O O Hf Hf O O Hf O O Hf Hf Hf O O O O Hf O Hf Hf Hf O O O O Al O Ga Ga O O O Ga O Ga O Ga Ga Al O O", "tags": "11011110011110101111101110110111100101000000001100000110011111001001000012212211222112212211122211111112211121121222122111212212221122222111122111111111111111111111", "positions_angstrom": [[1.579, 2.428, 9.589], [1.663, 7.988, 9.586], [0.545, 3.571, 9.037], [9.662, 2.926, 12.406], [0.077, 4.375, 10.397], [3.029, 8.042, 15.22], [2.607, 2.398, 10.865], [4.433, 6.752, 5.45], [5.133, 9.379, 5.946], [9.309, 9.097, 10.771], [4.899, 5.594, 9.657], [9.486, 7.504, 10.916], [1.888, 9.706, 17.291], [8.955, 9.348, 7.086], [2.57, 8.98, 13.967], [5.259, 4.156, 5.506], [9.165, 1.423, 12.111], [7.244, 0.611, 14.053], [7.635, 1.292, 12.638], [5.859, 1.515, 10.492], [5.537, 3.256, 12.619], [8.358, 6.497, 8.34], [3.412, 9.865, 11.298], [3.964, 3.207, 10.554], [0.409, 4.922, 13.274], [4.256, 7.725, 7.887], [8.577, 6.614, 9.922], [9.288, 7.003, 12.415], [6.817, 6.023, 8.264], [1.761, 3.151, 12.05], [5.364, 4.212, 15.622], [8.516, 0.876, 15.042], [5.796, 0.14, 9.678], [9.848, 2.943, 8.063], [9.446, 10.3, 8.3], [3.64, 9.179, 12.742], [4.066, 5.213, 5.884], [0.343, 3.926, 11.941], [5.896, 3.523, 7.916], [5.955, 1.586, 5.991], [10.474, 4.151, 5.773], [6.244, 3.152, 6.37], [1.408, 8.662, 8.124], [2.59, 8.597, 5.883], [10.284, 9.016, 6.161], [8.441, 7.936, 7.66], [5.519, 2.993, 11.05], [9.251, 1.148, 10.536], [6.064, 0.06, 6.604], [7.864, 3.404, 6.184], [1.165, 8.214, 6.59], [2.559, 4.74, 5.436], [1.379, 4.453, 7.94], [7.258, 9.999, 9.702], [2.982, 0.927, 11.391], [1.242, 4.994, 6.388], [0.971, 6.608, 6.419], [2.585, 6.668, 9.522], [10.049, 0.523, 14.64], [8.828, 10.268, 9.795], [4.76, 9.676, 10.437], [6.631, 3.953, 10.309], [9.262, 3.897, 6.848], [3.867, 6.323, 8.677], [2.213, 9.167, 10.501], [5.434, 0.229, 8.104], [4.122, 8.143, 6.289], [10.07, 0.41, 13.018], [6.134, 4.733, 8.978], [9.126, 5.378, 7.49], [7.634, 10.082, 6.447], [3.843, 5.244, 7.483], [3.538, 3.782, 16.65], [5.374, 7.964, 21.673], [5.373, 10.687, 21.48], [8.662, 5.345, 15.816], [8.874, 7.963, 21.672], [7.126, 5.477, 23.434], [-0.057, 8.268, 16.868], [7.161, 4.188, 19.824], [8.876, 10.686, 21.48], [0.123, 3.036, 23.484], [8.874, 4.184, 23.061], [8.898, 5.342, 19.36], [6.953, 2.894, 18.31], [3.623, 5.478, 23.435], [8.872, 2.712, 21.672], [3.379, 8.044, 17.125], [3.623, 8.286, 23.486], [7.123, 3.036, 23.49], [8.841, 0.375, 19.348], [0.19, 1.013, 19.87], [10.246, 4.052, 16.203], [8.875, 9.433, 23.063], [0.124, 8.285, 23.486], [0.124, 10.728, 23.437], [7.047, 9.571, 19.301], [1.717, 5.683, 19.216], [5.147, 3.961, 18.234], [7.903, 4.504, 17.468], [7.247, 6.736, 19.853], [1.556, 7.188, 17.756], [3.865, 9.382, 18.822], [0.123, 5.478, 23.435], [1.874, 4.183, 23.061], [7.598, 8.036, 18.195], [3.634, 6.365, 19.742], [6.824, 9.587, 13.872], [7.124, 10.726, 23.437], [3.598, 1.342, 19.775], [3.501, 1.631, 16.378], [8.875, 5.437, 21.477], [2.281, 4.191, 18.093], [1.874, 10.686, 21.48], [5.374, 5.438, 21.478], [5.374, 2.712, 21.674], [7.07, 1.502, 19.874], [5.374, 4.184, 23.061], [7.123, 6.848, 21.961], [5.195, 9.286, 16.276], [5.832, 1.21, 17.687], [0.018, 6.578, 19.916], [1.874, 2.712, 21.672], [9.098, 6.689, 17.716], [3.624, 3.036, 23.487], [3.623, 1.597, 21.963], [5.509, 5.545, 19.372], [7.124, 8.285, 23.488], [1.873, 5.437, 21.478], [1.874, 9.433, 23.062], [-0.047, 4.14, 19.091], [2.437, 10.448, 14.598], [0.123, 6.848, 21.96], [5.375, 9.434, 23.063], [0.122, 1.597, 21.962], [1.873, 7.964, 21.67], [3.624, 10.727, 23.438], [7.92, 4.113, 14.538], [1.273, 1.589, 17.627], [1.994, 0.353, 19.111], [0.012, 9.768, 15.521], [7.123, 1.598, 21.963], [3.623, 6.848, 21.96], [5.297, 10.648, 19.355], [3.852, 6.035, 16.723], [2.484, 3.945, 15.072], [6.767, 6.628, 15.249], [0.451, 7.265, 10.326], [1.907, 0.721, 16.076], [1.312, 8.21, 13.307], [-0.013, 2.913, 17.717], [6.665, 8.488, 15.273], [8.067, 8.741, 16.426], [9.564, 9.223, 18.467], [8.856, 1.941, 18.025], [5.016, 0.641, 16.092], [10.066, 6.835, 15.32], [6.28, 3.442, 14.21], [5.956, 6.826, 17.748], [0.157, 6.89, 13.568], [0.795, 3.626, 14.738], [5.519, 5.881, 16.218], [0.58, 1.738, 15.084], [6.046, 1.503, 14.758]]}, "run_times": ["melt and quench of 2 cells with the learned potential PET-MAD, 64 runs (164 atoms): 2,758 to 4,999 s each on 4 vCPUs (AMD EPYC, Intel Xeon).", "r²SCAN relaxation, 128 runs (164 atoms): 114 to 558 s each on 16 vCPUs (AMD EPYC, Intel Xeon).", "HSE06 single point, 4 runs (164 atoms): 427 to 525 s each on 16 vCPUs (AMD EPYC)."]}